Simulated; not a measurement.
{"formula": "CePdSn", "space_group": "Pnma", "property": "relaxed structure and formation energy", "method": {"name": "r²SCAN", "program": "dft", "known_error": "On alloys and other crystals with few anions or none in our tests, it missed measured formation enthalpies by 0.05 eV per atom and volumes by 1.5% on average."}, "notes": ["A learned potential took the relaxation's first steps, and DFT finished it. No distortion of lower symmetry was looked for, except any that an order of spins or orbitals brings, so the crystal may be unstable against one.", "The values with spin–orbit coupling rest on a further run, with no atom moved and the spins started along c. All the others leave it out.", "The hull is built from a list of measured and predicted phases of these elements, in the same method. Most of those were relaxed by a learned potential and then loosely by DFT, which in a few left the potential's cell as it was.", "In our tests the cohesive energies of 22 transition metals missed by 0.4 eV per atom on average, and a compound carries its elements' errors in proportion.", "The states at the Fermi level are averaged over about 0.1 eV.", "r²SCAN leaves the 4f electron of trivalent Ce at the Fermi level, which can make an insulator a metal. A partly filled 4f shell has several states in r²SCAN, and a calculation can end in one that is up to 0.1 eV per atom above the lowest. r²SCAN puts grey tin, the reference for Sn, about 0.1 eV per atom too far below white tin, the metal (against the real difference in Mehl et al., arXiv:2010.07168). So a metal's formation energy can be about 0.1 eV too high for each Sn atom, as our fit to measured intermetallics also finds, with a wide scatter. That changes its energy above the hull only where elemental Sn is a competing phase.", "r²SCAN can give a metal moments that are too large, or that the real one lacks, and can choose the wrong order.", "The moment on Ce is the spin alone, without the orbital moment, which opposes the spin and is usually larger."], "structure": {"cell": {"a": 7.559, "b": 4.736, "c": 7.964}, "sites": [["Ce", "4c", -0.0135, 0.25, 0.204], ["Pd", "4c", 0.2037, 0.25, 0.5831], ["Sn", "4c", 0.3129, 0.25, 0.9123]], "relaxed_in": "r²SCAN", "before_relaxation": {"source": "a measured one from the Crystallography Open Database", "space_group": "Pnma", "cell": {"a": 7.541, "b": 4.705, "c": 7.984}, "sites": [["Ce", "4c", 0, 0.25, 0.2], ["Pd", "4c", 0.199, 0.25, 0.59], ["Sn", "4c", 0.301, 0.25, 0.91]]}}, "values": {"formation_energy_eV_per_atom": -0.93, "energy_above_hull_meV_per_atom": 0, "cohesive_energy_eV_per_atom": 4.71, "band_gap_eV": 0.0, "states_at_fermi_level_per_eV_per_atom": 0.84, "unenhanced_sommerfeld_coefficient_mJ_per_K2_per_mol_of_atoms": 1.97, "density_g_per_cm3": 8.51, "volume_Å3_per_atom": 23.76, "magnetic_order": "antiferromagnetic", "kind_of_order_is_decided_in_this_method": true, "net_moment_μB_per_formula_unit": 0.0, "formation_energy_with_spin_orbit_eV_per_atom": -0.928, "band_gap_with_spin_orbit_eV": 0.0, "states_at_fermi_level_with_spin_orbit_per_eV_per_atom": 0.85, "dimensions_of_bonding": 3, "is_polar": false, "nearest_neighbours_Å": {"Pd–Sn": 2.73, "Ce–Pd": 3.13}, "neighbours": {"Ce": "6 Pd at 3.13 to 3.47 Å, 6 Sn at 3.27 to 3.40 Å and 2 Ce at 3.85 Å", "Pd": "4 Sn (2 at 2.73, 1 at 2.75 and 1 at 2.95 Å) and 6 Ce at 3.13 to 3.47 Å", "Sn": "4 Pd (2 at 2.73, 1 at 2.75 and 1 at 2.95 Å) and 6 Ce at 3.27 to 3.40 Å"}, "shortest_distances_of_other_pairs_Å": {"Sn–Sn": 3.94}, "lowest_mixture_of_other_formulas": [{"formula": "Ce2Pd2Sn", "space_group": "P4/mbm", "share_of_atoms": 0.556, "formation_energy_eV_per_atom": -0.885, "structure_is_from": "the Materials Project"}, {"formula": "CePdSn2", "space_group": "P2_1/m", "share_of_atoms": 0.444, "formation_energy_eV_per_atom": -0.774, "structure_is_from": "OQMD"}], "energy_above_that_mixture_meV_per_atom": -95}, "measured": ["Measured at an unlisted temperature: a = 7.541 Å, b = 4.705 Å and c = 7.984 Å (Rossi et al., Journal of the Less-Common Metals 107, 99, 1985; COD 1525180). The relaxed volume is 0.7% larger. In the measured cell, the relaxed fractional coordinates put every atom within 0.11 Å of its measured place.", "The measured magnetic order is antiferromagnetic, in a spiral pattern, by neutron diffraction, at low temperature (quoted by Pankratova et al., arXiv:2106.11697, 2021).", "The measured Néel temperature is 7.5 K, by magnetic susceptibility and electrical resistivity (Adroja et al., Solid State Communications, 1988).", "A real order can be non-collinear, or repeat over a longer distance than any of the few arrangements that are calculated.", "Measured: volume 23.61 Å³/atom (diffraction)."], "notes_on_the_results": {"notes": ["The formation energy is relative to fcc Ce, fcc Pd (ferromagnetic in r²SCAN, unlike the real metal; the moments lower it by about 10 meV per atom) and grey Sn.", "By learned potentials' estimate, a mixture with Ce₃Pd₄Sn₆ (from the Materials Project, space group Pnma), which is not calculated here, lies about 6 meV per atom below the lowest calculated mixture of competing phases. The estimate rests on a structure that a learned potential relaxed, and DFT didn't.", "Another structure of this formula, one from the Materials Project in space group P-62m, lies 1 meV per atom above the crystal, which counts as a tie, and its volume is about 2% smaller.", "The relaxed crystal is itself among the listed phases, one from the Materials Project, and the Materials Project or the COD lists a sample in its space group."]}, "run_times": {"relaxation_and_ground_state": ["r²SCAN single point, 2 runs (12 atoms): 74 s (160 k-points, light settings) and 87 s (45 k-points, spin-polarised) on 4 vCPUs (AMD EPYC).", "r²SCAN single point, 15 runs (spin-polarised): from 62 s (12 atoms, 160 k-points, light settings) to 10 min (24 atoms, 192 k-points) on 16 vCPUs (AMD EPYC), summing to 43 min.", "r²SCAN relaxation (12 atoms, 144 k-points, spin-polarised, 6 steps): 3.7 min on 16 vCPUs (AMD EPYC).", "r²SCAN single point with band energies (24 atoms, 192 k-points, bands at 133 k-points, spin-polarised): 7.7 min on 16 vCPUs (AMD EPYC).", "r²SCAN single point with density of states (24 atoms, 36 k-points, 288-point k-mesh for the density of states, spin-polarised): 94 s on 16 vCPUs (AMD EPYC).", "r²SCAN+SOC single point with density of states (24 atoms, 36 k-points, 288-point k-mesh for the density of states): 57 min on 16 vCPUs (AMD EPYC).", "Together these used 30 vCPU-hours."]}}